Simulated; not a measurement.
{"formula": "YbMnCoGe2", "space_group": "I-4m2", "property": "band gap", "method": {"name": "HSE06, without phonons or spin–orbit coupling", "program": "dft", "known_error": "In our tests HSE06 closed several narrow gaps, of up to 0.3 eV, and an optical one of 0.75 eV. A zero can also be false where the real crystal has a lower symmetry."}, "notes": ["The remaining notes are on the crystal's structure and ground state.", "r²SCAN binds trivalent Yb too weakly, by about 0.6 eV for each Yb atom beyond its usual error, and divalent YbCl₂ by 0.4, in our tests against measurement. It also puts Yb's filled 4f levels too high, which narrows the gap of a compound of divalent Yb or closes it. r²SCAN puts the magnetic metals Cr, Fe and Co too low in energy beside many of their compounds, so one that has been made can seem unstable, most of all where that element is among its competing phases.", "r²SCAN can give a metal moments that are too large, or that the real one lacks, and can choose the wrong order."], "caution": "Some of these results are doubtful; see the notes after them.", "values": {"band_gap_eV": 0.0}, "structure": {"cell": {"a": 3.999, "c": 10.463}, "sites": [["Yb", "2a", 0, 0, 0], ["Mn", "2c", 0, 0.5, 0.25], ["Co", "2d", 0, 0.5, 0.75], ["Ge", "4e", 0, 0, 0.3789]], "relaxed_in": "r²SCAN", "starting_structure": "a calculated one from the Open Quantum Materials Database"}, "ground_state": {"method": "r²SCAN", "program": "dft", "energy_above_hull_meV_per_atom": 24, "band_gap_eV": 0.0, "band_gap_with_spin_orbit_eV": 0.0, "magnetic_order": "ferrimagnetic"}, "notes_on_the_results": {"notes": ["Neither spin has a gap at the Fermi level in HSE06.", "The moments change markedly in HSE06: one on Co is 1.76 μB, against 0.95 μB in r²SCAN.", "In a metal a hybrid usually overstates the moments of d electrons, so the larger moment needn't be the right one.", "The remaining notes are on the crystal's structure and ground state.", "Spin–orbit coupling takes the ground state's density of states at the Fermi level from 0.67 to 1.29 per eV per atom. So large a change may come from a sharp peak, and is then unreliable."]}, "run_times": {"this_property": ["HSE06 single point with band energies (5 atoms, 243 k-points, bands at 12 k-points, spin-polarised): 3.5 min on 16 vCPUs (AMD EPYC).", "HSE06 single point (5 atoms, 243 k-points, spin-polarised): 1.7 min on 16 vCPUs (Intel Xeon).", "Together these used 83 vCPU-minutes."]}}